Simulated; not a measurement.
{"formula": "Y6InGa2", "space_group": "Immm", "property": "electric field gradients and quadrupole couplings", "method": {"name": "r²SCAN", "program": "dft", "known_error": "In our tests on 74 crystals, 83 quadrupole couplings of various elements lay typically 10% from the measured ones, and within 25% four times in five, though small ones can be far off."}, "notes": ["The gradients are for atoms at rest. Vzz is the tensor's principal value of largest size. A coupling is the size of eQVzz/h, for the isotope's tabulated quadrupole moment Q (Stone, IAEA, INDC(NDS)-0833, 2021). A site's number counts its element's sites in the structure's order.", "Spin–orbit coupling is left out, which can move the gradients at and beside In. In our tests it moved some heavy elements' by next to nothing, and Bi's in Bi₂Se₃ by over half."], "caution": "Some of these results are doubtful; see the notes after them.", "structure": {"cell": {"a": 9.678, "b": 9.722, "c": 10.621}, "sites": [["Y", "8l", 0, 0.1999, 0.239], ["Y", "8m", 0.3008, 0, 0.3205], ["Y", "8n", 0.278, 0.1816, 0], ["In", "2a", 0, 0, 0], ["In", "2c", 0.5, 0.5, 0], ["Ga", "4g", 0, 0.351, 0], ["Ga", "4j", 0.5, 0, 0.1193]], "relaxed_in": "r²SCAN", "starting_structure": "a calculated one from the Alexandria database"}, "values": {"sites": {"Y1": {"Vzz_1e21_V_per_m2": 4.67, "asymmetry": 0.89}, "Y2": {"Vzz_1e21_V_per_m2": 2.61, "asymmetry": 0.58}, "Y3": {"Vzz_1e21_V_per_m2": -6.95, "asymmetry": 0.75}, "In1": {"Vzz_1e21_V_per_m2": -1.96, "asymmetry": 0.65, "isotope": "115In", "quadrupole_coupling_size_MHz": 36.5, "highest_NQR_line_MHz": 5.88}, "In2": {"Vzz_1e21_V_per_m2": -6.54, "asymmetry": 0.24, "isotope": "115In", "quadrupole_coupling_size_MHz": 122, "highest_NQR_line_MHz": 20.3}, "Ga1": {"Vzz_1e21_V_per_m2": 9.25, "asymmetry": 0.43, "Vzz_axis": "along b (towards a neighbouring Ga)", "isotope": "69Ga", "quadrupole_coupling_size_MHz": 38.3, "highest_NQR_line_MHz": 19.7}, "Ga2": {"Vzz_1e21_V_per_m2": -3.08, "asymmetry": 0.11, "Vzz_axis": "along a", "isotope": "69Ga", "quadrupole_coupling_size_MHz": 12.7, "highest_NQR_line_MHz": 6.38}}}, "ground_state": {"method": "r²SCAN", "program": "dft", "energy_above_hull_meV_per_atom": 3, "magnetic_order": "none"}, "notes_on_the_results": {"notes": ["By Löwdin's projections, Ga1's p orbital along the axis of Vzz holds 0.71 electrons, and the two across it 1.00 each on average; Ga2's p orbital along the axis of Vzz holds 0.99 electrons, and the two across it 0.90 each on average. These counts move charge from anions to cations, so they compare only between sites with like neighbours, and to about 0.03 electron. In our tests such counts followed large changes of a gradient, but not always those of about 10%.", "At Y1, Y2, Y3, In1 and In2, a coarser mesh of k-points may change the gradient by up to a quarter, or by 0.04 × 10²¹ V/m² where it is small.", "Where the asymmetry is near 1, Vzz's sign and axis say little."]}, "run_times": {"this_property": ["r²SCAN single point with electric field gradients, 2 runs (18 atoms): 14 s (192 k-points) and 23 s (384 k-points) on 16 vCPUs (AMD EPYC).", "r²SCAN single point (18 atoms, 192 k-points): 27 s on 16 vCPUs (AMD EPYC).", "Together these used 17 vCPU-minutes."]}}